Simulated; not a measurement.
{"material": "amorphous Ge₂₉Si₂₈Te₄₃", "family": "selector and phase-change alloys", "design": {"base": "Te", "second": "Ge", "second_percent": 29, "third": "Si", "third_percent": 28, "fourth": null, "fourth_percent": 0}, "nominal_atomic_percent": {"Ge": 29.0, "Si": 28.0, "Te": 43.0}, "method": "One cell of this glass, which learned potentials quenched from the melt and DFT then relaxed. One cell's values scatter about the glass's. The melts were cooled under a load, which was chosen to bring six trial glasses near their measured densities. So fast a quench leaves more disorder than a real glass has, and the composition may really crystallise or unmix. VASP then calculated the cells in r²SCAN+rVV10 at one k-point, without spin. A cell counts as relaxed if no force is over 0.15 eV/Å. A learned potential proposes how the ions follow a strain or a field, and directions in which it slides are pinned. That can leave one cell's modulus a fifth too high. The moduli are Voigt's averages, an upper bound. Neighbours are counted within 0.4 Å of the sum of their covalent radii but not across four-membered rings, and their means are over the atoms. The mean bond length averages each kind of bond's median. The formation energy is from the elements' crystals and molecules, whose runs had their own cutoff and k-meshes, with no correction. The electrons' responses are plain r²SCAN's. The spectrum is of independent electrons on a finer mesh, with the empty bands raised by HSE06's shift. Tauc's line is fitted where α is 100,000 to 400,000 per cm. The index is at 1550 nm, from that spectrum alone. The index leaves out the defects' absorption, below the Tauc gap or under 0.25 eV in r²SCAN. A nearly gapless cell's index can be a fifth from the others'.", "check_against_measurements": {"summary": "Against measurements on chalcogenide films and glasses, this method's mean error, and its root-mean-square error in a change, were: density 3% low and 4% (32 cases, and 1 with no value); Young's modulus 14% low and 20% (32 cases); index 7% high and 11% (18 cases); dielectric constant κ 4% high and 24% (8 cases, and 2 with no value); Tauc gap 22% low and 29% (27 cases). Over amorphous materials of all sorts, they were 1% high and 2% for 50 bond lengths, and 1% high and 13% for 53 coordination numbers. Between like materials the Tauc gap did no better than predicting no change. There were too few cases to judge dielectric constant κ. No formation energy or thermal conductivity was compared.", "properties": {"density": {"bar": "met", "least_change_taken_as_resolved": "10%"}, "Young's modulus": {"bar": "missed, with an error in a change of 20%, against a bar of 13% and 44% for predicting no change", "least_change_taken_as_resolved": "22%"}, "refractive index": {"bar": "missed, with an error in a change of 11%, against a bar of 3.5% and 22% for predicting no change", "least_change_taken_as_resolved": "13%"}, "mean bond length": {"bar": "missed, with an error in a change of 2.7% among films, against a bar of 2% and 22% for predicting no change", "least_change_taken_as_resolved": "4%"}, "mean coordination number": {"bar": "missed, with an error in a change of 13% (15% among films), against a bar of 10% and 69% for predicting no change", "least_change_taken_as_resolved": "17%"}}, "failed": {"Tauc gap, between like materials": "an error in a change of 29%, against a bar of 9% and 24% for predicting no change"}}, "atoms_in_the_cell": {"Ge": 29, "Si": 28, "Te": 43}, "density_g_per_cm3": 4.645, "youngs_modulus_gpa": 36.026, "mean_coordination": 3.12, "mean_bond_length_angstrom": 2.547, "formation_energy_ev_per_atom": 0.095, "bulk_modulus_gpa": 25.183, "shear_modulus_gpa": 14.278, "failures": [], "structure_from_the_learned_potential": {"cubic_cell_side_angstrom": 14.475, "positions_angstrom": {"Ge": [[8.629, 12.88, 12.524], [0.535, 8.502, 5.583], [9.291, 13.392, 10.189], [5.863, 3.193, 4.427], [8.212, 10.823, 5.869], [8.285, 7.055, 4.203], [1.57, 11.806, 13.424], [4.643, 9.076, 0.437], [5.871, 4.656, 10.025], [10.226, 4.37, 1.702], [7.31, 1.94, 2.908], [7.566, 10.752, 3.538], [0.865, 6.183, 4.648], [12.762, 12.704, 8.559], [7.799, 3.622, 1.046], [11.067, 6.025, 14.386], [13.518, 8.349, 7.54], [4.894, 9.331, 6.482], [5.589, 7.277, 7.758], [11.773, 2.442, 1.602], [1.088, 8.642, 0.18], [7.053, 0.279, 6.876], [5.253, 4.751, 7.426], [10.797, 0.341, 2.484], [7.505, 0.523, 9.382], [6.106, 0.973, 11.507], [13.13, 2.9, 14.021], [5.419, 11.535, 0.313], [2.414, 10.006, 6.44]], "Si": [[4.67, 3.762, 13.124], [9.746, 11.165, 9.375], [11.273, 1.999, 9.334], [0.353, 5.87, 9.928], [2.501, 2.019, 1.219], [7.666, 10.047, 9.29], [9.172, 13.427, 1.192], [9.519, 8.799, 5.539], [12.067, 3.838, 10.557], [14.377, 1.079, 6.396], [11.107, 11.421, 7.453], [14.408, 0.952, 4.029], [11.722, 9.439, 6.303], [12.437, 3.838, 5.147], [13.405, 6.076, 8.11], [11.552, 14.24, 10.041], [6.428, 10.918, 7.449], [0.061, 9.349, 9.489], [13.443, 2.932, 3.252], [14.211, 4.809, 6.314], [6.421, 11.893, 12.595], [7.076, 12.493, 1.913], [0.371, 4.807, 2.617], [13.43, 11.211, 10.296], [2.511, 4.28, 1.689], [4.41, 4.647, 3.116], [0.321, 13.58, 7.659], [0.247, 12.79, 11.531]], "Te": [[9.78, 9.465, 2.957], [12.845, 13.496, 3.474], [10.697, 3.835, 12.703], [3.494, 6.028, 5.042], [1.514, 12.429, 5.748], [5.881, 8.743, 4.036], [3.241, 13.04, 0.511], [5.102, 12.981, 7.213], [12.712, 14.224, 12.316], [14.374, 7.75, 11.465], [13.952, 10.858, 0.098], [2.686, 9.225, 2.244], [4.019, 2.821, 10.801], [4.868, 1.918, 6.488], [4.876, 1.84, 0.27], [11.157, 5.689, 9.118], [6.983, 4.556, 12.54], [2.435, 10.093, 9.056], [13.774, 5.475, 0.338], [6.889, 9.549, 11.655], [2.455, 6.035, 8.574], [13.169, 9.743, 4.22], [8.907, 2.752, 9.132], [10.096, 11.563, 14.246], [0.054, 3.673, 11.077], [9.4, 1.554, 4.357], [1.535, 14.207, 9.791], [2.4, 0.829, 3.47], [6.284, 5.734, 1.824], [11.271, 10.114, 11.126], [7.425, 4.774, 5.838], [9.722, 12.917, 5.999], [0.897, 1.229, 13.991], [5.851, 14.236, 3.235], [8.461, 0.637, 13.9], [10.942, 5.58, 4.043], [4.452, 7.027, 10.265], [2.955, 9.628, 12.805], [2.898, 5.409, 13.888], [11.906, 1.77, 6.76], [8.106, 7.718, 8.43], [4.87, 13.096, 11.062], [1.323, 3.003, 7.138]]}}, "structure_relaxed_by_dft": {"cubic_cell_side_angstrom": 14.416, "positions_angstrom": {"Ge": [[8.727, 12.816, 12.382], [0.583, 8.427, 5.542], [9.276, 13.294, 10.029], [5.745, 3.055, 4.39], [8.188, 10.862, 5.819], [8.235, 7.014, 4.176], [1.526, 11.684, 13.271], [4.605, 9.226, 0.862], [5.841, 4.651, 9.887], [10.167, 4.345, 1.794], [7.281, 1.898, 2.891], [7.551, 10.651, 3.486], [0.843, 6.114, 4.576], [12.738, 12.641, 8.446], [7.84, 3.587, 1.041], [10.938, 6.023, 14.389], [13.484, 8.306, 7.47], [4.919, 9.282, 6.445], [5.506, 7.211, 7.742], [11.731, 2.439, 1.515], [1.201, 8.938, 1.016], [6.832, 0.029, 6.85], [5.006, 4.773, 7.21], [10.738, 0.397, 2.538], [7.431, 0.472, 9.313], [6.156, 1.128, 11.528], [13.057, 2.864, 13.789], [5.645, 11.451, 0.238], [2.461, 9.907, 6.456]], "Si": [[4.568, 3.756, 13.037], [9.739, 11.051, 9.254], [11.239, 1.989, 9.291], [0.305, 5.864, 9.882], [2.484, 1.937, 1.14], [7.699, 9.887, 9.205], [9.194, 13.366, 1.202], [9.485, 8.782, 5.493], [11.963, 3.844, 10.539], [14.394, 1.042, 6.289], [11.091, 11.346, 7.345], [14.376, 0.921, 3.932], [11.704, 9.385, 6.211], [12.429, 3.802, 5.139], [13.334, 6.032, 8.042], [11.537, 14.163, 9.944], [6.441, 10.826, 7.458], [0.08, 9.295, 9.443], [13.372, 2.897, 3.202], [14.198, 4.757, 6.295], [6.553, 11.809, 12.468], [7.132, 12.439, 1.91], [0.303, 4.765, 2.531], [13.352, 11.142, 10.19], [2.437, 4.186, 1.649], [4.353, 4.532, 3.038], [0.377, 13.48, 7.542], [0.223, 12.714, 11.404]], "Te": [[9.794, 9.403, 2.921], [12.729, 13.434, 3.557], [10.52, 3.865, 12.63], [3.486, 6.105, 4.849], [1.669, 12.318, 5.672], [5.821, 8.638, 3.986], [3.478, 13.078, 0.073], [5.021, 12.785, 8.026], [12.628, 14.115, 12.263], [14.323, 7.744, 11.455], [13.928, 10.925, 0.253], [2.863, 10.582, 2.428], [3.994, 2.777, 10.699], [4.744, 1.697, 6.382], [4.925, 1.877, 0.282], [11.071, 5.639, 9.008], [6.861, 4.645, 12.443], [2.441, 10.111, 9.081], [13.64, 5.569, 0.322], [6.741, 9.475, 11.509], [2.317, 6.15, 8.445], [13.186, 9.699, 4.153], [8.863, 2.686, 8.962], [10.082, 11.457, 14.185], [0.028, 3.672, 11.045], [9.311, 1.596, 4.445], [1.445, 14.244, 9.723], [2.425, 0.689, 3.352], [6.211, 5.665, 1.77], [11.228, 10.003, 11.032], [7.276, 4.745, 5.762], [9.725, 12.936, 5.996], [0.938, 1.119, 13.844], [5.835, 14.106, 3.249], [8.499, 0.591, 13.799], [10.967, 5.583, 4.15], [4.342, 6.966, 10.22], [2.817, 9.308, 13.146], [2.774, 5.363, 13.818], [11.913, 1.704, 6.732], [8.023, 7.527, 8.417], [4.693, 13.221, 11.443], [1.41, 2.971, 7.073]]}}, "run_times": ["melt and quench on a learned NEP in LAMMPS, and an anneal on PET-MAD-S 1.6, 6 runs (100 atoms): 748 to 1,297 s each on 4 vCPUs (AMD EPYC, Intel Xeon).", "r²SCAN+rVV10 relaxation in VASP, 6 runs (100 atoms): 532 to 1,060 s each on 16 vCPUs (AMD EPYC).", "r²SCAN response to a field in VASP, 4 runs (100 atoms): 1,809 to 2,609 s each on 16 vCPUs (AMD EPYC).", "r²SCAN+rVV10 force constants in VASP, 4 runs (100 atoms): 351 to 636 s each on 16 vCPUs (AMD EPYC, Intel Xeon).", "r²SCAN+rVV10 elastic constants in VASP, 6 runs (100 atoms): 795 to 1,401 s each on 16 vCPUs (AMD EPYC).", "HSE06 levels in VASP, 4 runs (100 atoms): 154 to 217 s each on 16 vCPUs (AMD EPYC, Intel Xeon).", "r²SCAN optical spectrum in VASP, 4 runs (100 atoms): 428 to 657 s each on 16 vCPUs (AMD EPYC, Intel Xeon)."]}